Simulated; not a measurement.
{"formula": "CaCo4Sn4Ge2", "space_group": "I-42m", "property": "magnetocrystalline anisotropy and orbital moments", "method": {"name": "r²SCAN with spin–orbit coupling, in the projected form, by second variation, summed by tetrahedra, without the spins' canting", "program": "dft", "known_error": "On 20 ferromagnetic metals in our tests, given their measured structures and orders, it had the measured easy direction for 16 and the anisotropy constant within a factor of two for 10, but another order can reverse its sign. r²SCAN has no unique form for spins that can tilt. On 60 random magnets with small cells, in the DFT code but with smearing, older PAW data and coarser k-meshes, the spin–orbit part in its multicollinear form, which we trust less, differed from the projected form's by a median of 21%, and had the other sign for 6."}, "notes": ["The anisotropy is for 0 K, and includes the dipolar energy. We haven't tested the orbital moments against measurements.", "The remaining notes are on the crystal's structure and ground state.", "r²SCAN puts the magnetic metals Cr, Fe and Co too low in energy beside many of their compounds, so one that has been made can seem unstable, most of all where that element is among its competing phases. r²SCAN puts grey tin, the reference for Sn, about 0.1 eV per atom too far below white tin, the metal (against the real difference in Mehl et al., arXiv:2010.07168). So a metal's formation energy can be about 0.1 eV too high for each Sn atom, as our fit to measured intermetallics also finds, with a wide scatter. That changes its energy above the hull only where elemental Sn is a competing phase."], "caution": "The crystal's structure or ground state is in some doubt; see the notes after the results.", "values": {"anisotropy_constant_MJ_per_m3": -0.003, "anisotropy_energy_meV_per_magnetic_atom": -0.0009, "easy_plane_at_right_angles_to": "c", "direction_is_clear_of_the_k_point_error": false, "orbital_moments_μB": {"spins along c": {"Co": 0.006}, "spins along a": {"Co": 0.005}}}, "structure": {"cell": {"a": 6.377, "c": 9.416}, "sites": [["Ca", "2a", 0, 0, 0], ["Co", "8i", 0.1766, 0.1766, 0.4293], ["Sn", "8i", 0.1781, 0.1781, 0.7051], ["Ge", "4c", 0, 0.5, 0]], "relaxed_in": "r²SCAN", "starting_structure": "a calculated one from the Open Quantum Materials Database"}, "ground_state": {"method": "r²SCAN", "program": "dft", "energy_above_hull_meV_per_atom": 66, "magnetic_order": "ferromagnetic", "kind_of_order_is_decided_in_this_method": false}, "notes_on_the_results": {"notes": ["Spin–orbit coupling is added to the collinear state by second variation. In r²SCAN the spin moments within atomic spheres are Co 0.12 μB.", "The spins come out lying in the plane at right angles to c. Along c they cost 0.0009 meV per magnetic atom more, so K = −0.0030 MJ/m³, to within about 0.0309 from the k-points and how they are summed. K is too near its error, so which direction is easier isn't settled.", "In meV per magnetic atom, the energy along a less that along c is made of +0.0015 from spin–orbit coupling in second variation with smearing, −0.0024 from removing the smearing and +0.0000 from the dipolar fields between the atoms (without a sample's shape). Half the change in each element's spin–orbit energy is Ca +0.0000, Co +0.0004, Sn +0.0014, Ge −0.0001. That splits what two elements cause together equally between them, and would add up to the first part if second order were exact. The shares leave out what removing the smearing adds, so they are at best a rough guide to which element causes the anisotropy.", "Orbital moments are means over a site's atoms, projected on orthogonalised (Löwdin) atomic orbitals, in second variation, and positive where parallel to the atom's spin.", "The dipolar part is summed over the spin density of the run without spin–orbit coupling. It leaves out each atom's field on itself, taking an atom to be all the points that lie nearest to it.", "In its projected form, r²SCAN sees the spin density only along the direction that is being tested, so a tilt of the spins away from that direction has no exchange field. Symmetry lets the spins cant when they lie along some of these directions. The projected form leaves out the energy of that canting, which can exceed the whole anisotropy, and reverse its sign.", "The finest k-mesh has 1,728 points. The directions' energies are summed on it by tetrahedra, which have no smearing but converge more slowly with the k-mesh. The density, the spin and orbital moments and the elements' shares have a Gaussian smearing of 0.1 eV. The PAW data and the cutoff, of 561 eV, are the defaults of the DFT code.", "The remaining notes are on the crystal's structure and ground state.", "The magnetic order is undecided, since the lowest states are too close to rank with confidence. DFT often gives a metal weak moments that the real one lacks, so this one's may not be real."]}, "run_times": {"this_property": ["r²SCAN single point (11 atoms, 6×6×6 k-mesh, spin-polarised): 58 s on 4 vCPUs (Intel Xeon).", "NumPy and SciPy, dipolar sum over the spin density: 9 s on 4 vCPUs (Intel Xeon).", "r²SCAN single point with force-theorem magnetic anisotropy, continued from the converged state (11 atoms, 6×6×6 k-mesh, 12×12×12 k-mesh for the non-self-consistent bands, spin-polarised): 5.3 min on 4 vCPUs (Intel Xeon).", "Together these used 26 vCPU-minutes."]}}